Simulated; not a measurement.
{"formula": "Ba4CuAu", "space_group": "P2_1/c", "property": "relaxed structure and formation energy", "method": {"name": "r²SCAN", "program": "dft", "known_error": "On alloys and other crystals with few anions or none in our tests, it missed measured formation enthalpies by 0.05 eV per atom and volumes by 1.5% on average. Its competing phases and elements may have used any of our builds. Put on one zero, their energies agreed within 0.13 meV per atom in nine of ten, but about one magnetic run in fifty ended in another state."}, "notes": ["A learned potential took the relaxation's first steps, and DFT finished it. No distortion of lower symmetry was looked for, except any that an order of spins or orbitals brings, so the crystal may be unstable against one.", "The values with spin–orbit coupling rest on a further run, with no atom moved. All the others leave it out.", "The hull is built from a list of measured and predicted phases of these elements, in the same method. Most of those were relaxed by a learned potential and then loosely by DFT, which in a few left the potential's cell as it was.", "In our tests the cohesive energies of 22 transition metals missed by 0.4 eV per atom on average, and a compound carries its elements' errors in proportion.", "The states at the Fermi level are averaged over about 0.1 eV.", "A label such as Ba1 counts that element's sites, in the structure's order.", "The formation energy is relative to bcc Ba, fcc Cu and fcc Au.", "Our list of phases has no other structure of this formula, so none was compared."], "values": {"formation_energy_eV_per_atom": -0.252, "energy_above_hull_meV_per_atom": 52, "cohesive_energy_eV_per_atom": 2.83, "band_gap_eV": 0.0, "states_at_fermi_level_per_eV_per_atom": 0.89, "unenhanced_sommerfeld_coefficient_mJ_per_K2_per_mol_of_atoms": 2.11, "density_g_per_cm3": 4.61, "volume_Å3_per_atom": 48.64, "magnetic_order": "none", "formation_energy_with_spin_orbit_eV_per_atom": -0.251, "band_gap_with_spin_orbit_eV": 0.0, "states_at_fermi_level_with_spin_orbit_per_eV_per_atom": 0.9, "dimensions_of_bonding": 3, "is_polar": false, "nearest_neighbours_Å": {"Ba–Cu": 3.25, "Ba–Au": 3.28}, "neighbours": {"Ba1": "2 Cu at 3.26 and 3.29 Å and 1 Au at 3.29 Å", "Ba2": "1 Cu at 3.25 Å and 2 Au at 3.28 and 3.31 Å", "Cu": "6 Ba (2 at 3.25, 2 at 3.26 and 2 at 3.29 Å) [octahedron, angles 86 to 94°]", "Au": "6 Ba (2 at 3.28, 2 at 3.29 and 2 at 3.31 Å) [octahedron, angles 85 to 95°]"}, "lowest_mixture_of_other_formulas": [{"formula": "Ba3Au", "space_group": "P6_322", "share_of_atoms": 0.667, "formation_energy_eV_per_atom": -0.436, "structure_is_from": "our own calculations"}, {"formula": "BaCu", "space_group": "P6_3/mmc", "share_of_atoms": 0.333, "formation_energy_eV_per_atom": -0.039, "structure_is_from": "the Materials Project"}], "energy_above_that_mixture_meV_per_atom": 52}, "structure": {"cell": {"a": 9.216, "b": 7.71, "c": 9.219, "beta": 116.99}, "sites": [["Ba", "4e", 0.1547, 0.2158, 0.3418], ["Ba", "4e", 0.3419, 0.7126, 0.6544], ["Cu", "2a", 0, 0, 0], ["Au", "2d", 0.5, 0, 0.5]], "relaxed_in": "r²SCAN", "before_relaxation": {"source": "a calculated one from the Alexandria database", "space_group": "P2_1/c", "cell": {"a": 9.292, "b": 7.677, "c": 9.298, "beta": 117.26}, "sites": [["Ba", "4e", 0.1587, 0.2284, 0.3367], ["Ba", "4e", 0.3362, 0.7254, 0.6591], ["Cu", "2a", 0, 0, 0], ["Au", "2d", 0.5, 0, 0.5]]}}, "notes_on_the_results": {"notes": ["No lower state came from starting with parallel spins."]}, "run_times": {"relaxation_and_ground_state": ["The learned potential PET-MAD, first guess at the structure, which DFT may not use (12 atoms): 11 s on 4 vCPUs (AMD EPYC).", "r²SCAN single point, 2 runs (12 atoms): 27 s (64 k-points, light settings) and 89 s (3×3×3 k-mesh, spin-polarised) on 4 vCPUs.", "r²SCAN single point, 2 runs (12 atoms, 64 k-points, spin-polarised, light settings): 24 to 46 s each on 16 vCPUs (AMD EPYC).", "r²SCAN relaxation, 2 runs (12 atoms): 28 s (160 k-points, 5 steps) and 33 s (64 k-points, 8 steps) on 16 vCPUs (AMD EPYC).", "r²SCAN single point with band energies (12 atoms, 100 k-points, bands at 136 k-points): 24 s on 16 vCPUs (AMD EPYC).", "r²SCAN single point with density of states (12 atoms, 36 k-points, 288-point k-mesh for the density of states): 21 s on 16 vCPUs (AMD EPYC).", "r²SCAN+SOC single point with density of states (12 atoms, 36 k-points, 288-point k-mesh for the density of states): 83 s on 16 vCPUs (AMD EPYC).", "Together these used 78 vCPU-minutes."]}}